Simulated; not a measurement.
{"formula": "La2NiZn", "space_group": "P2_1/m", "property": "Bader charges", "method": {"name": "r²SCAN, with Bader's analysis of the density", "program": "our DFT code", "known_error": "In our tests on over 100 crystals, our DFT code's and VASP's mean charges of an element differed by 0.01 e in the median, and by about 0.3 e at most, in perchlorates, where our DFT code's match a calculation with all the electrons."}, "notes": ["A Bader charge is not an oxidation state: in a salt it's usually smaller, and in an alloy it also counts how the atoms share the space.", "Our own script averages the atoms' charges, and gives any maximum of the density on a bond between two like atoms of a non-metal or metalloid to those atoms.", "Electrons between the atoms, as in an electride, count as an atom's unless the density has a maximum there."], "structure": {"cell": {"a": 6.112, "b": 4.622, "c": 7.676, "beta": 110.38}, "sites": [["La", "2e", 0.2162, 0.25, 0.44], ["La", "2e", 0.2472, 0.25, 0.9287], ["Ni", "2e", 0.5579, 0.25, 0.2736], ["Zn", "2e", 0.6594, 0.25, 0.78]], "relaxed_in": "r²SCAN", "starting_structure": "a calculated one from the Alexandria database"}, "values": {"mean_charges_e": {"La": 1.07, "Ni": -1.24, "Zn": -0.91}, "mean_basin_volumes_Å3": {"La": 26.9, "Ni": 23.4, "Zn": 24.4}}, "ground_state": {"method": "r²SCAN", "program": "our DFT code", "energy_above_hull_meV_per_atom": 19, "magnetic_order": "none"}, "run_times": {"this_property": ["Our DFT code, r²SCAN single point with Bader charges (8 atoms, 504 k-points): 25 s on 16 vCPUs (AMD EPYC)."]}}